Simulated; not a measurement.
{"formula": "RbK2AgO2", "space_group": "Pnnm", "property": "band gap", "method": {"name": "HSE06, without phonons or spin–orbit coupling, but for the values that name the coupling", "program": "dft", "known_error": "In our tests on 80 compounds of Cu or Ag, HSE06 missed the measured gap by 0.35 eV on average, and was usually too narrow."}, "notes": ["Coordinates of k are in the reciprocal axes of the conventional cell."], "values": {"band_gap_eV": 3.01, "gap_type": "indirect", "valence_top_at": "zone-boundary point k = (0, 0.5, 0.5)", "conduction_bottom_at": "Γ", "least_direct_gap_eV": 3.13, "least_direct_gap_at": "Γ", "band_gap_with_spin_orbit_eV": 3.0}, "structure": {"cell": {"a": 5.861, "b": 11.004, "c": 4.338}, "sites": [["Rb", "2a", 0, 0, 0], ["K", "4g", 0.3908, 0.2408, 0], ["Ag", "2c", 0, 0.5, 0], ["O", "4g", 0.2448, 0.629, 0]], "relaxed_in": "r²SCAN", "starting_structure": "a calculated one, made by putting other elements into a structure from the Materials Project or the Crystallography Open Database and relaxing it with the learned potential PET-OMat"}, "ground_state": {"method": "r²SCAN", "program": "dft", "energy_above_hull_meV_per_atom": 5, "band_gap_eV": 2.09, "magnetic_order": "none"}, "notes_on_the_results": {"notes": ["The gap with spin–orbit coupling is HSE06's, less the 0.01 eV that the coupling takes from the gap in r²SCAN on this structure."]}, "run_times": {"this_property": ["HSE06 single point with band energies (12 atoms, 32 k-points, bands at 5 k-points): 17 s on 16 vCPUs (Intel Xeon).", "r²SCAN+SOC single point with band energies (12 atoms, 32 k-points, with a search for the band edges over many further k-points): 27 s on 16 vCPUs (Intel Xeon).", "Together these used 12 vCPU-minutes.", "Of these, the runs added for a study of the band edges with spin–orbit coupling (methods run: r²SCAN+SOC) used 7.2 vCPU-minutes.", "A calculation may also rest on runs that weren't added for it."]}}